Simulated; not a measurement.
{"formula": "VMo6", "space_group": "R-3m", "property": "optical response and colour of a metal", "method": {"name": "r²SCAN", "program": "dft", "known_error": "In our tests on 21 metals, its reflectance near 633 nm missed the measured one by 4 percentage points in the median, but by 19 to 28 in copper, TiN and AuAl₂, and in an earlier test by 38 in VN."}, "notes": ["The spectrum is that of independent particles, without local fields or spin–orbit coupling. The free electrons' damping isn't calculated, but taken as 0.1 eV. The transitions between bands are smeared by 0.1 eV, and their lifetimes, which would smooth peaks and dips, are left out.", "A reflectance is a flat surface's at normal incidence, and the colour is that of its mirror reflection in daylight. They and ε are means over polarisations. The film is free-standing and has that mean ε, and the sunlight is AM1.5G. The sphere is far smaller than the wavelength, and a value for a range is a mean over photon energy.", "The lowest plasmon is taken as the first energy at which ε₁ rises through zero with an ε₂ under 2, or under 5 if that zero is sharp. The strongest peak of energy loss can lie far higher. Over 8 eV ε₁ often grazes zero, so the plasmon can be many eV wide, and another zero could have counted. Its energy hasn't been tested against measurement."], "values": {"unscreened_plasma_energy_of_free_electrons_eV": 7.23, "polarisation_of_plasmon_and_onset": "none, as they are those of the mean ε", "lowest_plasmon_eV": 11.19, "interband_onset_eV": null, "reflectance_percent": {"450 nm": 58, "550 nm": 59, "633 nm": 61, "650 nm": 61}, "permittivity_at_633_nm": {"ε1": -1.4, "ε2": 30}, "interband_ε2": {"0.5 eV": 31, "0.75 eV": 21, "1 eV": 28, "1.25 eV": 34, "1.5 eV": 37, "2 eV": 29, "3 eV": 24, "5 eV": 17}, "plasmonic_quality_−ε1/ε2_at_633_nm": 0.05, "colour_CIELAB": {"L*": 81, "a*": 0, "b*": 1, "C*": 1}, "sunlight_absorbed_by_an_opaque_piece_percent": 34, "daylight_through_a_10_nm_film_percent": 14, "width_of_hyperbolic_range_eV": 0.0, "absorption_of_a_small_sphere_in_water_um2_per_um3": {"400 to 700 nm": 9.3, "700 to 1350 nm": 3.8}, "mean_interband_ε2_from_800_to_2500_nm": 29}, "structure": {"cell": {"a": 4.424, "c": 18.951}, "sites": [["V", "3a", 0, 0, 0], ["Mo", "6c", 0, 0, 0.1425], ["Mo", "6c", 0, 0, 0.2862], ["Mo", "6c", 0, 0, 0.4273]], "relaxed_in": "r²SCAN", "starting_structure": "a calculated one from the Alexandria database"}, "ground_state": {"method": "r²SCAN", "program": "dft", "energy_above_hull_meV_per_atom": 2, "magnetic_order": "none"}, "notes_on_the_results": {"notes": ["The free electrons' plasma energy is 7.23 eV (7.2 across c and 7.3 along c). The mean ε₁ first rises through zero at 2.05 eV, but with an ε₂ of 29 that is too damped to count as a plasmon. The lowest zero that is sharp, or has little loss, is the plasmon at 11.19 eV.", "Up to 8 eV, the mean ε₂ of the transitions between bands has local peaks of 37 at 1.5 eV and 5.1 at 7.8 eV. It is already over 1 at 0.3 eV, the lowest energy that is looked at, so no onset is given. A clear window, in which it stays under 1 just above the plasmon, is looked for only where the plasmon lies under 5 eV.", "The absorption of a small sphere of it in water has no strong, clear peak between 0.5 and 5 eV, but rises to 22 μm² per μm³ by 5 eV. The sphere's plasmon needs ε₁ near −3.5 and a small ε₂.", "From 2.02 eV to 2.08 eV, ε₁ is negative for one polarisation and positive for another, and that is the widest of several such stretches. But to count as hyperbolic it has to be larger in size than ε₂ in both, and no such range is 0.05 eV wide. Within that stretch it comes nearest at 2.06 eV, where ε is 0.51 + 29i across c and −0.49 + 28i along c."]}, "run_times": {"this_property": ["r²SCAN single point with independent-particle optics (7 atoms, 675 k-points, 68 empty bands): 15 min on 4 vCPUs (AMD EPYC)."]}}